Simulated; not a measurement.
{"formula": "BaIrGa3", "space_group": "Imma", "property": "orbital make-up of the electronic states", "method": {"name": "r²SCAN, with Löwdin's projections of the states", "program": "our DFT code", "known_error": "In our tests on 61 crystals, our DFT code and VASP agreed within 0.05 eV on a centre and 1 point on a share nine times in ten, but another choice of orbitals often changes a share by 10 to 60% of itself, and typically moves a centre by 0.1 eV, or by 0.3 for an early metal's d and 0.7 for a metal's p."}, "notes": ["Our DFT code projects the states on free atoms' orbitals, made orthogonal by Löwdin's method, and our own script averages over energy, so counts and shares are approximate.", "A shell's centre is the mean energy of the middle 80% of its filled states, over all its element's atoms, and its marks are the means around their 10% and 90% points. Its count includes its share of the bonds, so a formally empty shell has one too.", "Energies are from the Fermi level, and states are counted down to −12 eV, or −17 for Ba 5p, Ga 4s and Ga 4p. A shell may have gaps between its marks, so its centre is a mean and needn't be a level. Weight in a distant band can pull a mark far out, and the centre too.", "Densities of states are of both spins, and are converged to about 5%, except beside narrow peaks and in dips. Those at the Fermi level are averaged over about 0.1 eV, so beside a steep edge they take in its tail.", "The rest of the states lies in shells that aren't named, such as most elements' outer s, or in no orbital, as between the atoms. Most metals' empty p shells aren't projected on, so their neighbours' counts and shares take in part of that weight.", "The empty d shell of Ba is projected on for the shares, and not for the counts.", "The d shell of Ba is wide enough to take in part of the neighbours' states, so its weight at the Fermi level can be too high.", "These states are calculated without spin–orbit coupling, which would split Ba 5p and Ir 5d."], "values": {"filled_shells": {"Ba 5p": {"electrons_per_atom": 5.9, "centre_eV": -14.06, "lower_mark_eV": -14.4, "upper_mark_eV": -13.3}, "Ir 5d": {"electrons_per_atom": 8.1, "centre_eV": -3.27, "lower_mark_eV": -5.3, "upper_mark_eV": -1.5}, "Ga 4s": {"electrons_per_atom": 1.2, "centre_eV": -6.73, "lower_mark_eV": -9.5, "upper_mark_eV": -3.1}, "Ga 4p": {"electrons_per_atom": 2.3, "centre_eV": -3.41, "lower_mark_eV": -8.7, "upper_mark_eV": -0.6}}, "states_at_the_fermi_level_per_eV_per_atom": 0.27, "mean_states_per_eV_per_atom_in_ranges_from_the_fermi_level": {"−1.5 to 0 eV": 0.41, "−0.3 to 0 eV": 0.3, "0 to 0.3 eV": 0.24, "0 to 1.5 eV": 0.43}, "shares_at_the_fermi_level_percent": {"Ga 4p": 48, "Ir 5d": 29, "Ba 5d": 11, "Ga 4s": 6, "the rest": 6}, "states_at_the_fermi_level_per_eV_per_atom_of_its_element": {"Ba 5d": 0.14, "Ir 5d": 0.38, "Ga 4s": 0.028, "Ga 4p": 0.22}}, "structure": {"cell": {"a": 6.267, "b": 9.711, "c": 7.294}, "sites": [["Ba", "4e", 0, 0.25, 0.4039], ["Ir", "4a", 0, 0, 0], ["Ga", "4e", 0, 0.25, 0.9189], ["Ga", "8g", 0.25, 0.5528, 0.25]], "relaxed_in": "r²SCAN", "starting_structure": "a calculated one from the Open Quantum Materials Database"}, "ground_state": {"method": "r²SCAN", "program": "our DFT code", "energy_above_hull_meV_per_atom": 0, "magnetic_order": "none"}, "notes_on_the_results": {"notes": ["Within 1.5 eV of the Fermi level the density of states, per eV and atom and averaged over about 0.1 eV, is highest (0.62) at +1.15 eV. Within 1.5 eV of the Fermi level it is lowest (0.23) at +0.15 eV."]}, "run_times": {"this_property": ["Our DFT code, r²SCAN single point with density of states, 2 runs (10 atoms, 8×8×8 k-mesh, 14×14×14 k-mesh for the density of states): 55 s each on 16 vCPUs (AMD EPYC).", "Of these, the runs added for the analysis of the shells (methods run: r²SCAN) used 15 vCPU-minutes.", "Of these, the runs added for the analysis of the Fermi level (methods run: r²SCAN) used 15 vCPU-minutes.", "A calculation may also rest on runs that weren't added for it."]}}